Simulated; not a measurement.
{"formula": "LuOBr", "space_group": "P4/nmm", "property": "one free layer's structure and bands, and the energy to peel it off the crystal", "method": {"name": "r²SCAN+rVV10, with HSE06 for the gap that is marked so", "program": "dft", "known_error": "In our tests its exfoliation energies lay within the wide scatter of measurements for three crystals and 35% under the one measurement for a fourth, the gaps of 11 monolayers were on average a fifth narrower than tunnelling spectra give on a substrate (which itself narrows them), and the ionisation energies of three dichalcogenides were within 0.15 eV of the usual values on a substrate, so that with the narrow gaps their affinities came out 0.4 to 0.6 eV too large, while wide-gap BN's ionisation energy was 1.5 eV too small. Those tests were all without HSE06."}, "notes": ["The layer's values leave out spin–orbit coupling.", "The shortest contact between the crystal's layers is Br–Br.", "The layer was relaxed with about 14 Å of vacuum between its images, keeping its symmetry, and wasn't tested for distortions or unstable vibrations. Its cell is converged to about 0.3% by its stress, with any steps made between relaxations in fixed cells.", "The space group and the ground state are the bulk crystal's, as are the sizes of the errors in the later notes, though their warnings about the method hold for the layer too.", "The remaining notes are on the crystal's structure and ground state.", "A real form can lie above another if it is made at high pressure or temperature. DFT can also misrank two forms, as r²SCAN puts rutile above anatase, and hcp Co above bcc.", "The gap in r²SCAN+rVV10 is typically 20 to 30% too narrow, by our tests."], "caution": "Some of these results are doubtful; see the notes after them.", "values": {"exfoliation_energy_meV_per_Å2": 17.7, "exfoliation_energy_meV_per_atom": 41, "layer_band_gap_eV": 5.04, "layer_gap_is_direct": true, "layer_valence_top_at": "Γ", "layer_conduction_bottom_at": "Γ", "layer_band_gap_hse06_eV": 5.82, "layer_ionisation_energy_eV": 7.51, "layer_electron_affinity_eV": 2.48, "layer_magnetic_order": "none", "layer_thickness_between_outermost_nuclei_Å": 5.52, "layer_strain_when_freed_percent": -0.2, "layer_spacing_in_the_crystal_Å": 8.3, "shortest_contact_between_layers_Å": 3.87}, "structure": {"free_layer": {"layer_group_in_its_standard_setting": "p4/nmm", "cell": {"a": 3.735, "b": 3.735, "gamma": 90.0}, "columns": ["element", "x", "y", "height_Å"], "atoms": [["Lu", 0.5, 0.5, -1.11], ["Lu", 0.0, 0.0, 1.11], ["O", 0.0, 0.5, 0.0], ["O", 0.5, 0.0, 0.0], ["Br", 0.0, 0.0, -2.758], ["Br", 0.5, 0.5, 2.758]], "relaxed_in": "r²SCAN+rVV10"}, "bulk_crystal": {"origin_choice": 2, "cell": {"a": 3.743, "c": 8.298}, "sites": [["Lu", "2c", 0.25, 0.25, 0.1334], ["O", "2a", 0.75, 0.25, 0], ["Br", "2c", 0.25, 0.25, 0.67]], "relaxed_in": "r²SCAN+rVV10", "starting_structure": "a measured one from the Crystallography Open Database"}}, "ground_state": {"method": "r²SCAN+rVV10", "program": "dft", "energy_above_hull_meV_per_atom": 13, "magnetic_order": "none"}, "notes_on_the_results": {"notes": ["Where the edges lie is less sure than the gap, since other valleys may come close.", "In HSE06, by the DFT code, at the same positions and without spin–orbit coupling, the layer's gap is 5.82 eV, direct or nearly so. The crystal's gap in HSE06 is 5.50 eV.", "The remaining notes are on the crystal's structure and ground state.", "The crystal lies 13 meV per atom above another structure of this formula, one from Alexandria in space group R-3m."]}, "run_times": {"this_property": ["r²SCAN+rVV10 single point, 4 runs (6 atoms): from 7 s to 9 s (both of those: 144 k-points) on 4 vCPUs (AMD EPYC), summing to 32 s.", "r²SCAN+rVV10 relaxation in a fixed cell, 3 runs (6 atoms, 36 k-points, cell with vacuum, 4 steps): 11 s each on 4 vCPUs (AMD EPYC), summing to 33 s.", "r²SCAN+rVV10 single point with band energies, 2 runs (6 atoms, 36 k-points, cell with vacuum): 8 s (bands at 6 k-points) and 10 s (bands at 40 k-points) on 4 vCPUs (AMD EPYC).", "HSE06 single point with band energies, 2 runs (6 atoms): 10 s (75 k-points, bands at 1 k-point) and 13 s (25 k-points, bands at 2 k-points, cell with vacuum) on 16 vCPUs (AMD EPYC).", "Together these used 12 vCPU-minutes."]}}